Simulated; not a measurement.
{"material": "amorphous SiO₂/largely crystalline HfO₂ with an oxide layer of 50% Al and 50% Na", "family": "dipole layers between amorphous silica and largely crystalline hafnia", "design": {"dopant": "Na", "codopant": "Al", "share": 50}, "added_cations_1e14_per_cm2": {"Al": 3.63, "Na": 3.63}, "method": "Learned potentials made this structure. NEP89 quenched the two films, and PET-MAD relaxed them, and then, with every mass set to 25 u, melted the middle of the stack at 5000 K, held it at 3200 K for 4.5 ps, cooled it to 1400 K in 9 ps and then to 100 K, and relaxed it. r²SCAN at 500 eV (PAW, Γ point, dipole correction) then relaxed it for up to 12 steps, towards 0.12 eV/Å. Atoms tagged 0 stayed where the potentials put them, and those tagged 2 moved as one body. The undoped stacks' and crystalline oxides' values were calculated beforehand in the DFT code, with the same PAW files. A threshold shift is the vacuum step of a blank, which is the same stack with a layer of HfO₂, less this stack's.", "check_against_measurements": "This method missed its check: for six elements, differences between mean shifts were 0.32 V off, where 0.25 was allowed and predicting no change gives 0.44. That supports a large change's direction, and not its size. The other quantities are unchecked. Measured with Al alone, in other stacks: +40 mV for each 10¹⁴/cm² (Suarez-Segovia et al., IEEE Electron Device Letters), and +0.12 V for 0.56 nm of its oxide (Zheng et al., IEEE Transactions on Electron Devices, 2022). No measured shift was compared for Na.", "limits": "There is no silicon channel, gate metal or fixed charge, and the layer was put at the interface by hand. The potentials have no explicit long-range electrostatics. PET-MAD's energies favour large dipoles more than r²SCAN's do, so it probably exaggerates differences between layers. The slab's free faces can set its gap. The melt's height is fixed by an assumed volume for each oxide, which the added thickness mostly repeats.", "note": "This is one small glass. Its step scatters from glass to glass by 0.6 to 1.2 V, depending on the layer, so only the mean of many is a prediction. A state's shares are as the DFT code divides it among the atoms, and another division would give other shares.", "zero_of_the_shifts": "The blank only adds HfO₂ to HfO₂, which should shift nothing, yet its vacuum step lies 0.26 ± 0.05 V from that of the stack with no layer, for an unknown cause. So the zero of these shifts is unsure by about that much, and those from the blank were mostly more negative than the measured ones.", "threshold_shift_of_all_cells_V": {"mean": -0.811, "standard_error": 0.077, "cells": 125, "mean_from_the_stack_with_no_layer": -0.545}, "r2SCAN": {"vacuum_step_hafnia_less_silica_eV": -2.191, "slab_gap_eV": 2.901, "highest_filled_state_shares": {"O": 0.94, "Si": 0.06, "Hf": 0.0, "Na": 0.01, "Al": 0.0}, "lowest_empty_state_shares": {"O": 0.4, "Si": 0.0, "Hf": 0.6, "Na": 0.0, "Al": 0.0}, "threshold_shift_V": 1.089, "largest_force_left_eV_per_angstrom": 0.072, "dopants": {"Al": {"effective_coordination_number": 4.49, "oxygen_bond_angstrom": 1.837, "share_of_its_oxygens_on_Si": 0.4, "share_of_its_oxygens_on_Hf": 0.53}, "Na": {"effective_coordination_number": 4.38, "oxygen_bond_angstrom": 2.466, "share_of_its_oxygens_on_Si": 0.84, "share_of_its_oxygens_on_Hf": 0.21}}, "Si_O_Si_bridges": 42, "oxygens_on_one_Si": 12, "O_O_bonds": 0}, "structure_from_the_learned_potentials": {"cell_angstrom": [10.5, 10.5, 28.0], "elements": "O Si O Si O O Si Si O Si O Si O O O O Si O O O O Si Si O O O Si O O O O O Si O O O O Si O O O O Si O O Si Si Si O O O Si O O Si O O O O O O Si Si O O O O O Si Si Si Si O O O O O Hf O Hf O Hf O O O O Hf O O O Hf O O O Hf Hf O O O O O Hf O O O Hf O O O O O Hf Hf Hf Hf Hf Hf O O Hf O O O O Hf Hf O Hf O O Hf O Hf O O O O Hf Hf Hf O O O O Na Na O Al O Al O O Na Na O O Al O Al O", "tags": "1100011110000011101010000110011010101000100101000000110010011111111111001212111211112212122112111112212212221221121221222122121222221111221212111111111111111111", "positions_angstrom": [[2.193, 10.482, 15.63], [7.441, 3.062, 11.035], [5.775, 4.204, 5.476], [0.482, 7.724, 6.119], [7.397, 4.171, 7.486], [2.725, 3.45, 9.838], [8.719, 0.508, 10.801], [4.931, 7.835, 14.75], [8.42, 4.334, 11.004], [7.151, 4.893, 6.039], [1.87, 5.605, 8.354], [2.647, 4.184, 8.365], [4.549, 8.046, 6.377], [10.038, 4.964, 7.35], [6.932, 2.638, 9.565], [6.863, 5.688, 13.013], [5.612, 7.053, 9.835], [0.224, 9.252, 5.575], [7.073, 7.834, 9.842], [6.677, 8.81, 7.49], [6.1, 3.439, 11.883], [1.114, 0.074, 6.027], [10.056, 5.0, 5.719], [2.691, 8.866, 8.28], [0.391, 0.531, 7.396], [10.307, 5.407, 12.603], [1.75, 2.779, 10.998], [0.072, 7.45, 7.695], [1.223, 1.496, 5.246], [10.224, 5.902, 9.896], [1.245, 10.044, 13.223], [8.544, 4.627, 5.215], [3.279, 9.249, 9.788], [0.797, 4.043, 5.239], [4.425, 0.727, 13.786], [3.434, 2.932, 5.53], [7.465, 10.241, 10.085], [5.918, 7.465, 7.008], [4.088, 4.281, 7.629], [10.306, 6.548, 5.237], [7.021, 10.396, 13.806], [8.363, 1.619, 7.581], [0.286, 5.98, 8.375], [1.466, 1.166, 10.984], [2.669, 10.062, 6.081], [5.631, 4.99, 12.24], [9.507, 0.617, 8.203], [7.537, 9.067, 8.836], [5.611, 6.534, 8.3], [2.092, 7.518, 6.067], [8.942, 9.605, 8.308], [4.738, 3.371, 6.433], [8.134, 1.734, 11.717], [9.667, 1.208, 9.68], [7.131, 2.637, 7.97], [1.788, 3.089, 7.492], [0.338, 3.529, 10.832], [5.706, 2.26, 7.203], [6.842, 6.506, 6.071], [4.264, 5.049, 13.054], [4.27, 7.928, 10.181], [1.025, 10.24, 11.613], [0.843, 0.271, 14.656], [5.508, 5.791, 10.821], [2.466, 3.012, 12.401], [1.921, 9.102, 10.835], [0.776, 1.86, 14.365], [4.041, 0.08, 10.005], [5.51, 10.044, 13.881], [9.96, 4.847, 11.137], [1.808, 2.898, 5.855], [3.081, 8.616, 6.715], [10.469, 5.749, 16.805], [2.127, 9.068, 22.781], [9.146, 5.49, 19.094], [5.628, 9.066, 22.777], [5.649, 5.508, 19.097], [0.454, 1.963, 18.666], [8.878, 7.984, 18.22], [3.878, 2.669, 22.343], [5.615, 0.256, 19.133], [3.773, 1.75, 18.773], [3.503, 8.63, 17.679], [5.829, 7.955, 18.413], [3.88, 4.138, 20.952], [7.38, 4.137, 20.961], [5.749, 4.285, 17.307], [2.136, 6.625, 22.726], [2.09, 6.084, 19.027], [0.377, 4.141, 20.965], [7.377, 2.664, 22.348], [5.067, 8.55, 13.25], [5.521, 2.784, 18.654], [9.127, 6.624, 22.733], [3.915, 6.747, 18.504], [9.126, 4.098, 17.334], [0.53, 0.422, 17.444], [7.374, 10.444, 17.134], [9.045, 0.227, 19.066], [2.131, 3.817, 22.773], [7.382, 1.412, 20.762], [5.442, 9.658, 17.448], [3.886, 6.666, 20.767], [0.37, 1.415, 20.767], [3.372, 2.854, 15.136], [5.63, 5.256, 21.249], [0.375, 9.387, 20.967], [7.38, 6.665, 20.77], [4.007, 5.35, 17.093], [3.876, 9.386, 20.96], [9.126, 3.816, 22.781], [7.377, 5.764, 14.874], [10.434, 5.519, 14.654], [3.879, 7.918, 22.354], [0.269, 6.759, 18.47], [0.377, 7.92, 22.361], [9.128, 5.257, 21.257], [2.226, 2.891, 18.84], [5.629, 1.373, 22.713], [7.378, 7.917, 22.357], [3.876, 1.412, 20.761], [7.43, 2.874, 16.991], [7.38, 9.384, 20.963], [5.629, 6.622, 22.727], [9.436, 9.723, 17.295], [0.376, 2.669, 22.351], [0.187, 3.043, 17.025], [5.629, 0.0, 21.244], [0.38, 6.667, 20.775], [9.126, 9.068, 22.785], [2.126, 0.004, 21.25], [5.625, 3.814, 22.774], [7.404, 6.767, 18.717], [3.709, 6.852, 14.856], [7.398, 5.525, 17.111], [8.933, 4.301, 15.126], [2.126, 1.377, 22.718], [9.126, 0.004, 21.251], [7.396, 1.558, 18.596], [2.131, 5.257, 21.251], [1.89, 4.821, 14.575], [9.124, 1.374, 22.724], [4.246, 0.867, 16.965], [0.75, 8.49, 17.576], [4.467, 1.641, 11.508], [8.728, 8.923, 13.569], [9.836, 10.063, 11.569], [1.994, 3.104, 14.071], [6.298, 7.346, 15.421], [2.025, 9.757, 17.498], [2.36, 0.186, 19.065], [9.952, 10.135, 15.255], [3.306, 7.153, 12.228], [8.143, 1.667, 14.695], [9.04, 2.794, 18.97], [4.953, 9.397, 15.431], [3.815, 4.995, 14.852], [9.056, 6.934, 14.654], [3.616, 1.131, 15.32], [5.631, 4.546, 15.305]]}, "structure_after_r2SCAN": {"cell_angstrom": [10.5, 10.5, 28.0], "elements": "O Si O Si O O Si Si O Si O Si O O O O Si O O O O Si Si O O O Si O O O O O Si O O O O Si O O O O Si O O Si Si Si O O O Si O O Si O O O O O O Si Si O O O O O Si Si Si Si O O O O O Hf O Hf O Hf O O O O Hf O O O Hf O O O Hf Hf O O O O O Hf O O O Hf O O O O O Hf Hf Hf Hf Hf Hf O O Hf O O O O Hf Hf O Hf O O Hf O Hf O O O O Hf Hf Hf O O O O Na Na O Al O Al O O Na Na O O Al O Al O", "tags": "1100011110000011101010000110011010101000100101000000110010011111111111001212111211112212122112111112212212221221121221222122121222221111221212111111111111111111", "positions_angstrom": [[2.511, 10.646, 15.493], [7.521, 3.093, 11.022], [5.775, 4.204, 5.476], [0.482, 7.724, 6.119], [7.397, 4.171, 7.486], [2.813, 3.463, 9.818], [8.788, 0.522, 10.807], [5.215, 8.04, 14.585], [8.506, 4.354, 11.005], [7.151, 4.893, 6.039], [1.87, 5.605, 8.354], [2.647, 4.184, 8.365], [4.549, 8.046, 6.377], [10.038, 4.964, 7.35], [6.956, 2.656, 9.575], [7.03, 5.814, 12.882], [5.634, 7.065, 9.821], [0.224, 9.252, 5.575], [7.092, 7.837, 9.832], [6.677, 8.81, 7.49], [6.212, 3.492, 11.905], [1.114, 0.074, 6.027], [10.056, 5.0, 5.719], [2.691, 8.866, 8.28], [0.391, 0.531, 7.396], [10.482, 5.463, 12.522], [1.832, 2.843, 10.979], [0.072, 7.45, 7.695], [1.223, 1.496, 5.246], [10.225, 5.955, 9.884], [1.457, 10.16, 13.159], [8.544, 4.627, 5.215], [3.334, 9.268, 9.749], [0.797, 4.043, 5.239], [4.711, 0.914, 13.611], [3.434, 2.932, 5.53], [7.526, 10.237, 10.124], [5.918, 7.465, 7.008], [4.088, 4.281, 7.629], [10.306, 6.548, 5.237], [7.315, 10.558, 13.652], [8.363, 1.619, 7.581], [0.286, 5.98, 8.375], [1.567, 1.237, 10.951], [2.669, 10.062, 6.081], [5.767, 5.058, 12.21], [9.507, 0.617, 8.203], [7.537, 9.067, 8.836], [5.611, 6.534, 8.3], [2.092, 7.518, 6.067], [8.942, 9.605, 8.308], [4.738, 3.371, 6.433], [8.24, 1.785, 11.699], [9.712, 1.215, 9.667], [7.131, 2.637, 7.97], [1.788, 3.089, 7.492], [0.416, 3.568, 10.768], [5.706, 2.26, 7.203], [6.842, 6.506, 6.071], [4.429, 5.159, 13.058], [4.3, 7.941, 10.176], [1.137, 10.311, 11.566], [1.126, 0.439, 14.569], [5.553, 5.783, 10.774], [2.586, 3.141, 12.344], [1.991, 9.15, 10.802], [1.031, 2.025, 14.307], [4.126, 0.089, 9.912], [5.797, 10.231, 13.698], [10.04, 4.878, 11.095], [1.808, 2.898, 5.855], [3.081, 8.616, 6.715], [10.764, 5.98, 16.657], [2.475, 9.319, 22.604], [9.479, 5.718, 18.934], [5.976, 9.317, 22.6], [5.973, 5.732, 18.918], [0.796, 2.2, 18.489], [9.222, 8.199, 18.075], [4.226, 2.92, 22.166], [5.955, 0.472, 18.959], [4.11, 1.961, 18.591], [3.841, 8.839, 17.521], [6.174, 8.17, 18.228], [4.228, 4.389, 20.775], [7.728, 4.388, 20.784], [6.093, 4.482, 17.162], [2.484, 6.876, 22.548], [2.437, 6.313, 18.853], [0.725, 4.392, 20.787], [7.725, 2.915, 22.17], [5.345, 8.736, 13.082], [5.852, 3.001, 18.522], [9.475, 6.875, 22.555], [4.252, 6.967, 18.314], [9.448, 4.314, 17.185], [0.868, 0.647, 17.291], [7.716, 10.659, 16.982], [9.392, 0.468, 18.914], [2.479, 4.068, 22.596], [7.73, 1.663, 20.584], [5.796, 9.872, 17.269], [4.234, 6.917, 20.59], [0.718, 1.666, 20.589], [3.641, 3.02, 15.063], [5.978, 5.506, 21.072], [0.723, 9.638, 20.79], [7.729, 6.916, 20.593], [4.322, 5.561, 16.89], [4.224, 9.637, 20.783], [9.474, 4.066, 22.604], [7.649, 5.941, 14.703], [10.699, 5.707, 14.53], [4.227, 8.168, 22.177], [0.603, 6.983, 18.304], [0.725, 8.171, 22.184], [9.476, 5.507, 21.08], [2.574, 3.11, 18.676], [5.977, 1.623, 22.536], [7.726, 8.168, 22.18], [4.225, 1.662, 20.584], [7.746, 3.089, 16.847], [7.728, 9.635, 20.786], [5.977, 6.873, 22.55], [9.77, 9.939, 17.166], [0.724, 2.919, 22.174], [0.534, 3.296, 16.869], [5.977, 0.251, 21.067], [0.728, 6.918, 20.598], [9.474, 9.319, 22.608], [2.474, 0.255, 21.073], [5.973, 4.065, 22.597], [7.742, 6.987, 18.539], [3.973, 7.083, 14.728], [7.719, 5.74, 16.943], [9.207, 4.486, 14.997], [2.474, 1.627, 22.541], [9.474, 0.255, 21.074], [7.726, 1.773, 18.428], [2.479, 5.508, 21.074], [2.149, 5.01, 14.531], [9.472, 1.624, 22.547], [4.594, 1.066, 16.794], [1.094, 8.711, 17.438], [4.562, 1.75, 11.27], [9.001, 9.089, 13.517], [9.951, 10.128, 11.579], [2.246, 3.292, 14.033], [6.579, 7.532, 15.254], [2.366, 9.97, 17.333], [2.716, 0.4, 18.892], [10.239, 10.296, 15.158], [3.408, 7.203, 12.25], [8.473, 1.887, 14.432], [9.372, 3.02, 18.805], [5.266, 9.6, 15.264], [4.078, 5.203, 14.856], [9.322, 7.109, 14.5], [3.928, 1.302, 15.159], [5.941, 4.707, 15.183]]}, "run_times": ["melt and quench of 2 cells with the learned potential PET-MAD, 64 runs (160 atoms): 2,497 to 6,176 s each on 4 vCPUs (AMD EPYC, Intel Xeon).", "r²SCAN relaxation, 125 runs (160 atoms): 102 to 936 s each on 16 vCPUs (AMD EPYC, Intel Xeon).", "HSE06 single point, 4 runs (160 atoms): 386 to 855 s each on 16 vCPUs (AMD EPYC, Intel Xeon)."]}